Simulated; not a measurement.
{"formula": "Cu2AsS3", "space_group": "Cmc2_1", "property": "relaxed structure and formation energy", "method": {"name": "r²SCAN", "program": "dft", "known_error": "On compounds other than oxides and halides in our tests, it missed measured formation enthalpies by 0.06 eV per atom and volumes by 1.6% on average. Its competing phases and elements may have used any of our builds. Put on one zero, their energies agreed within 0.13 meV per atom in nine of ten, but about one magnetic run in fifty ended in another state."}, "notes": ["A learned potential took the relaxation's first steps, and DFT finished it. No distortion of lower symmetry was looked for, except any that an order of spins or orbitals brings, so the crystal may be unstable against one.", "The hull is built from a list of measured and predicted phases of these elements, in the same method. Most of those were relaxed by a learned potential and then loosely by DFT, which in a few left the potential's cell as it was.", "In our tests the cohesive energies of 22 transition metals missed by 0.4 eV per atom on average, and a compound carries its elements' errors in proportion.", "The states at the Fermi level are averaged over about 0.1 eV.", "A label such as S1 counts that element's sites, in the structure's order.", "The formation energy is relative to fcc Cu, black As (not its usual form) and orthorhombic S₈.", "Our list of phases has no other structure of this formula, so none was compared."], "structure": {"cell": {"a": 10.775, "b": 7.253, "c": 6.043}, "sites": [["Cu", "8b", 0.1765, 0.1504, 0], ["As", "4a", 0, 0.3038, 0.4857], ["S", "4a", 0, 0.2601, 0.8506], ["S", "8b", 0.1754, 0.1473, 0.3731]], "relaxed_in": "r²SCAN", "before_relaxation": {"source": "a calculated one from the Alexandria database", "space_group": "Cmc2_1", "cell": {"a": 10.889, "b": 7.264, "c": 6.113}, "sites": [["Cu", "8b", 0.1755, 0.1522, 0], ["As", "4a", 0, 0.3059, 0.4845], ["S", "4a", 0, 0.2646, 0.8506], ["S", "8b", 0.1752, 0.1473, 0.372]]}}, "values": {"formation_energy_eV_per_atom": -0.235, "energy_above_hull_meV_per_atom": 72, "cohesive_energy_eV_per_atom": 3.49, "band_gap_eV": 0.0, "states_at_fermi_level_per_eV_per_atom": 0.56, "unenhanced_sommerfeld_coefficient_mJ_per_K2_per_mol_of_atoms": 1.32, "density_g_per_cm3": 4.19, "volume_Å3_per_atom": 19.68, "magnetic_order": "none", "dimensions_of_bonding": 3, "is_polar": true, "nearest_neighbours_Å": {"As–S": 2.23, "Cu–S": 2.25}, "neighbours": {"Cu": "4 S at 2.25 to 2.30 Å [CuS₄ tetrahedron, angles 101 to 120°]", "As": "3 S (1 at 2.23 and 2 at 2.31 Å) [AsS₃ trigonal pyramid]", "S1": "1 As at 2.23 Å and 2 Cu at 2.25 Å", "S2": "3 Cu (1 at 2.26, 1 at 2.29 and 1 at 2.30 Å) and 1 As at 2.31 Å"}, "shortest_distances_of_other_pairs_Å": {"Cu–Cu": 3.71}, "lowest_mixture_of_other_formulas": [{"formula": "Cu9As4S12", "space_group": "R3", "share_of_atoms": 0.926, "formation_energy_eV_per_atom": -0.323, "structure_is_by_analogy": true}, {"formula": "As2S3", "space_group": "P2_1/c", "share_of_atoms": 0.046, "formation_energy_eV_per_atom": -0.168, "structure_is_from": "the Materials Project"}, {"formula": "S", "share_of_atoms": 0.028}], "energy_above_that_mixture_meV_per_atom": 72}, "notes_on_the_results": {"notes": ["Through its 4 S, Cu shares corners with 7 Cu (Cu–S–Cu 109 to 119°) and 4 As. Through its 3 S, As shares corners with 8 Cu.", "The relaxed crystal is itself among the listed phases, one from Alexandria.", "No lower state came from starting with parallel or opposed spins."]}, "run_times": {"relaxation_and_ground_state": ["The learned potential PET-MAD, first guess at the structure, which DFT may not use (12 atoms): 13 s on 4 vCPUs (Intel Xeon).", "r²SCAN single point, 8 runs: from 9 s (12 atoms, 144 k-points, light settings) to 57 s (12 atoms, 360 k-points) on 4 vCPUs, summing to 4.8 min.", "r²SCAN single point, 3 runs (spin-polarised, light settings): from 12 s to 16 s (both of those: 12 atoms, 144 k-points) on 16 vCPUs, summing to 43 s.", "r²SCAN relaxation (12 atoms, 150 k-points, 5 steps): 47 s on 4 vCPUs (Intel Xeon 6975P-C).", "r²SCAN relaxation (12 atoms, 360 k-points, 3 steps): 15 s on 16 vCPUs (AMD EPYC).", "r²SCAN single point with band energies (12 atoms, 192 k-points, bands at 171 k-points): 22 s on 16 vCPUs (AMD EPYC).", "Together these used 44 vCPU-minutes."]}}